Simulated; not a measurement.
{"formula": "Ca2Ir4GeP3", "space_group": "P-4m2", "property": "electric field gradients and quadrupole couplings", "method": {"name": "r²SCAN", "program": "dft", "known_error": "These runs use's own PAW data, which differ from the ground state's."}, "notes": ["The gradients are for atoms at rest. Vzz is the tensor's principal value of largest size. A coupling is the size of eQVzz/h, for the isotope's tabulated quadrupole moment Q (Stone, IAEA, INDC(NDS)-0833, 2021). A site's number counts its element's sites in the structure's order.", "Spin–orbit coupling is left out, which can move the gradients at and beside Ir. In our tests it moved some heavy elements' by next to nothing, and Bi's in Bi₂Se₃ by over half."], "caution": "Some of these results are doubtful; see the notes after them.", "values": {"sites": {"Ca": {"Vzz_1e21_V_per_m2": 1.13, "asymmetry": 0.53, "isotope": "43Ca", "quadrupole_coupling_size_MHz": 1.11, "highest_NQR_line_MHz": 0.231}, "Ir1": {"Vzz_1e21_V_per_m2": -3.4, "asymmetry": 0.0, "Vzz_axis": "along c", "isotope": "191Ir", "quadrupole_coupling_size_MHz": 67.2, "highest_NQR_line_MHz": 33.6}, "Ir2": {"Vzz_1e21_V_per_m2": -1.04, "asymmetry": 0.0, "Vzz_axis": "along c", "isotope": "191Ir", "quadrupole_coupling_size_MHz": 20.5, "highest_NQR_line_MHz": 10.2}, "Ir3": {"Vzz_1e21_V_per_m2": 15.1, "asymmetry": 0.59, "Vzz_axis": "at right angles to c", "isotope": "191Ir", "quadrupole_coupling_size_MHz": 297, "highest_NQR_line_MHz": 157}, "Ge": {"Vzz_1e21_V_per_m2": -9.33, "asymmetry": 0.0, "isotope": "73Ge", "quadrupole_coupling_size_MHz": 44.2, "highest_NQR_line_MHz": 7.37}, "P1": {"Vzz_1e21_V_per_m2": -2.47, "asymmetry": 0.0}, "P2": {"Vzz_1e21_V_per_m2": -2.96, "asymmetry": 0.23}}}, "structure": {"cell": {"a": 4.092, "c": 9.815}, "sites": [["Ca", "2g", 0, 0.5, 0.2532], ["Ir", "1a", 0, 0, 0], ["Ir", "1b", 0.5, 0.5, 0], ["Ir", "2g", 0, 0.5, 0.6306], ["Ge", "1c", 0.5, 0.5, 0.5], ["P", "1d", 0, 0, 0.5], ["P", "2g", 0, 0.5, 0.8656]], "relaxed_in": "r²SCAN", "starting_structure": "a calculated one from the Alexandria database"}, "ground_state": {"method": "r²SCAN", "program": "dft", "energy_above_hull_meV_per_atom": 105, "magnetic_order": "none"}, "notes_on_the_results": {"notes": ["At Ir2, a coarser mesh of k-points changes the gradient by 18%.", "By Löwdin's projections in the DFT code, Ir1's d orbitals hold 8.09 electrons, and dxy + dx²−y² − (dxz + dyz)/2 − dz² is −0.26, with z along the axis of Vzz; Ir2's d orbitals hold 8.09 electrons, and dxy + dx²−y² − (dxz + dyz)/2 − dz² is −0.22, with z along the axis of Vzz; Ir3's d orbitals hold 8.13 electrons, and dxy + dx²−y² − (dxz + dyz)/2 − dz² is +0.02, with z along the axis of Vzz. These counts move charge from anions to cations, so they compare only between sites with like neighbours, and to about 0.03 electron. A positive imbalance makes Vzz more positive, but uneven p orbitals, which aren't counted, often outweigh it.", "The gradient at Ir1, Ir2 and Ir3 is less sure than the known error says.", "At Ca, Ge, P1 and P2, a coarser mesh of k-points may change the gradient by up to a quarter, or by 0.04 × 10²¹ V/m² where it is small."]}, "run_times": {"this_property": ["r²SCAN single point with electric field gradients (10 atoms, 2,352 k-points): 4.2 min on 4 vCPUs (Intel Xeon).", "r²SCAN single point with electric field gradients on a coarser k-mesh as a check (10 atoms, 1,152 k-points): 2.1 min on 4 vCPUs (Intel Xeon).", "r²SCAN single point (10 atoms, 576 k-points): 44 s on 4 vCPUs (Intel Xeon).", "Together these used 28 vCPU-minutes."]}}